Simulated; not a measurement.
{"material": "amorphous Hf₆₄Sr₂₂Sc₁₄ oxynitride with 18% N", "nominal_atomic_percent": {"Hf": 24.91, "N": 10.99, "O": 50.08, "Sc": 5.45, "Sr": 8.56}, "how_its_cells_were_made": "The learned potential PET-MAD-S 1.6 cooled 6 melts of about 98 atoms (starting temperature 4300 to 4500 K) at 96 to 99 K/ps, with its pressure corrected to DFT's, to 45% of their starting temperature, and then to 300 K in a few ps. VASP, in r²SCAN+rVV10 without spin, then relaxed each glass's atoms and volume at 0 K. Springs kept the hot anions from pairing. So fast a quench leaves more disorder than a real glass has, and the composition may really crystallise or unmix.", "cell": "Number 4 of 6. One cell's values scatter about the glass's.", "atoms_in_the_cell": {"Hf": 25, "N": 11, "O": 50, "Sc": 5, "Sr": 9}, "structure": {"method": "A learned potential's quench, last relaxed in r²SCAN+rVV10 by our DFT code.", "cubic_cell_side_angstrom": 11.278, "positions_angstrom": {"Hf": [[7.57, 10.28, 4.32], [4.41, 1.53, 10.54], [3.5, 4.5, 1.57], [0.5, 7.92, 0.39], [1.05, 11.26, 5.74], [10.79, 10.72, 2.36], [6.04, 2.41, 2.4], [5.83, 4.74, 4.84], [1.87, 0.73, 8.84], [6.42, 1.86, 5.82], [0.21, 5.78, 6.49], [9.02, 5.02, 4.44], [9.86, 8.21, 5.31], [9.82, 1.63, 4.52], [8.26, 4.61, 7.45], [4.13, 7.63, 1.43], [7.63, 4.13, 10.35], [8.94, 1.87, 0.94], [4.39, 10.68, 3.59], [11.19, 4.33, 10.27], [7.09, 1.09, 8.88], [2.09, 3.59, 7.84], [9.59, 10.25, 10.17], [1.3, 2.21, 1.02], [6.52, 5.47, 1.66]], "N": [[5.62, 9.96, 5.08], [10.73, 2.99, 0.64], [9.37, 4.4, 9.35], [11.1, 8.71, 2.05], [5.17, 4.33, 2.88], [2.46, 8.37, 0.27], [10.63, 6.46, 4.58], [7.56, 2.7, 7.43], [7.53, 5.47, 5.74], [4.98, 3.41, 6.05], [4.69, 5.82, 0.48]], "O": [[2.77, 11.19, 4.58], [6.81, 9.84, 2.58], [8.31, 5.74, 2.76], [1.85, 1.74, 6.88], [4.76, 6.48, 5.25], [8.42, 1.98, 10.28], [6.04, 7.18, 2.55], [5.23, 1.31, 3.91], [9.26, 0.94, 2.74], [2.03, 3.2, 2.58], [3.39, 10.89, 9.69], [5.97, 2.75, 9.85], [6.67, 5.08, 8.76], [0.25, 0.66, 3.91], [9.52, 9.81, 3.88], [0.1, 11.19, 9.26], [5.75, 0.77, 7.38], [3.94, 8.69, 3.24], [4.32, 11.03, 1.45], [7.82, 8.33, 4.98], [0.25, 9.4, 5.59], [10.75, 8.64, 10.13], [10.63, 0.94, 6.23], [3.67, 4.88, 8.17], [2.08, 4.04, 0.06], [0.11, 5.98, 0.16], [10.17, 3.45, 3.88], [7.98, 9.37, 11.03], [0.92, 5.25, 8.54], [2.58, 6.16, 2.35], [9.89, 0.02, 0.54], [8.55, 11.03, 8.64], [2.09, 10.54, 7.38], [7.56, 5.94, 11.26], [10.25, 7.38, 7.11], [8.04, 0.75, 5.19], [5.88, 0.14, 10.18], [4.2, 7.65, 8.24], [1.8, 7.14, 6.39], [4.49, 2.58, 1.0], [7.01, 1.01, 1.33], [10.02, 4.35, 6.45], [1.74, 4.42, 6.05], [2.37, 1.3, 10.89], [7.49, 3.53, 1.16], [3.58, 2.34, 8.82], [5.28, 8.71, 0.25], [7.22, 3.16, 4.18], [0.8, 2.71, 9.15], [1.24, 0.13, 1.51]], "Sc": [[3.59, 6.43, 6.86], [5.24, 3.62, 8.13], [6.32, 10.38, 0.66], [2.73, 10.48, 0.34], [5.75, 8.0, 4.38]], "Sr": [[4.44, 10.02, 7.53], [8.5, 8.05, 1.87], [6.33, 7.44, 9.81], [2.88, 6.2, 10.01], [10.03, 1.88, 8.24], [2.94, 2.55, 4.7], [0.25, 4.99, 2.43], [0.79, 8.71, 8.05], [1.72, 7.93, 3.98]]}}, "density": {"method": "The volume that VASP's r²SCAN+rVV10 gave after the learned potential's quench.", "known_error": "It was 4% from the measured density (root mean square) in 45 oxide glasses and dense films.", "g_per_cm3": 7.44}, "thermal_conductivity": {"method": "Calculated by the harmonic theory of Allen and Feldman, in r²SCAN+rVV10 without spin, by our plane-wave PAW DFT code. That relaxed the cell's atoms again at its volume, to 0.003 eV/Å, and found its force constants by perturbation theory, at 500 eV and Γ. They were interpolated to 4×4×4 wavevectors, with the long-ranged forces of the Born charges. A mode's diffusivity sums its couplings to the others by the heat flux, and we gave that sum's delta function a Gaussian's standard deviation of 1 meV, which is four spacings of the lower half of the modes. The modes have Bose–Einstein statistics, and the structure is frozen at every temperature. Anharmonicity, the long free paths of sound waves, any electrons' heat and a film's interfaces are left out.", "known_error": "It usually reads low, and it failed its check on films. For about 55 bulk oxide glasses at room temperature, it gave a median 0.8 of the measured value, and 0.65 to 1.1 for eight in ten. About a quarter of those were measured as diffusivities, which we multiplied by our own heat capacities. For 19 oxide and nitride films the median was 0.8 too, but that range was 0.5 to 1.6, and it predicted the changes between one laboratory's films no better than assuming none. In–Zn and In–Ga–Zn oxides read 0.45 to 0.75, and no oxide of Hf or Zr could be checked. Other temperatures are nearly unchecked, and the cold values can be much lower still, as Si₃N₄'s was at 100 K.", "at_300_k_w_per_m_k": 0.728, "along_x_y_and_z_at_300_k_w_per_m_k": [0.763, 0.746, 0.675], "by_temperature_w_per_m_k": {"100 K": 0.391, "150 K": 0.52, "200 K": 0.614, "250 K": 0.681, "300 K": 0.728, "400 K": 0.786, "500 K": 0.818, "600 K": 0.837}}, "dielectric_response": {"method": "Perturbation theory in r²SCAN+rVV10 by our DFT code, on a shifted 2×2×2 mesh, with the ions' part from the harmonic modes at Γ. One soft mode can dominate that part in a cell.", "known_error": "These weren't themselves checked against measurements. In 356 oxide cells both constants were a median 2% above those of a method in VASP, whose static constant erred by about 25% against measured oxides. That one was 1.6 to 1.8 times too high for five of nine films with much La or Zr, and only 0.4 to 0.6 of the four highest measured constants, those of Nb₂O₅, SrTa₂O₆, LaLuO₃ and a bismuth borate.", "electronic_dielectric_constant": 4.32, "static_dielectric_constant": 16.8, "mean_born_charges_e": {"Hf": 4.6, "N": -2.96, "O": -2.47, "Sc": 3.59, "Sr": 2.57}}, "run_times": ["r²SCAN+rVV10 relaxation, perturbation theory with a field and Allen–Feldman sums in our DFT code (100 atoms): 940 s on 16 vCPUs (AMD EPYC)."]}